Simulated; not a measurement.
{"formula": "C4H9N9O5", "space_group": "P-1", "property": "effective masses", "method": {"name": "r²SCAN+rVV10 without spin–orbit coupling or phonons, as the bare bands' conductivity masses, averaged over each edge's carriers at 300 K", "program": "The DFT code and BoltzTraP2 26.3.1"}, "notes": ["A carrier's mass is the harmonic mean over directions.", "The distance to the next band is the least at one k-point, among the states within 0.1 eV of the edge.", "A density-of-states mass gives the effective density of states at 300 K, and can lie under the conductivity mass where a band isn't parabolic.", "Values are capped at 50 mₑ. A heavier mass is only rough, and the interpolation's noise can make it far too light.", "Coordinates of k are in the reciprocal axes of the conventional cell."], "caution": "The crystal's structure or ground state is in some doubt; see the notes after the results.", "structure": {"cell": {"a": 3.468, "b": 10.978, "c": 13.182, "alpha": 107.79, "beta": 94.51, "gamma": 98.25}, "sites": [["C", "2i", 0.0701, 0.1486, 0.3494], ["C", "2i", 0.1429, 0.2469, 0.4544], ["C", "2i", 0.3396, 0.3459, 0.6288], ["C", "2i", 0.4053, 0.7451, 0.0107], ["H", "2i", 0.1749, 0.4575, 0.1714], ["H", "2i", 0.1711, 0.6035, 0.0672], ["H", "2i", 0.2294, 0.4863, 0.8339], ["H", "2i", 0.2138, 0.524, 0.6076], ["H", "2i", 0.2573, 0.0848, 0.8925], ["H", "2i", 0.2967, 0.1089, 0.03], ["H", "2i", 0.3919, 0.7091, 0.8491], ["H", "2i", 0.3267, 0.1432, 0.5593], ["H", "2i", 0.4311, 0.7426, 0.1652], ["O", "2i", 0.0811, 0.1007, 0.1677], ["O", "2i", 0.1165, 0.0724, 0.7392], ["O", "2i", 0.2862, 0.9854, 0.5812], ["O", "2i", 0.4027, 0.2858, 0.2753], ["O", "2i", 0.471, 0.3708, 0.7241], ["N", "2i", 0.0704, 0.5496, 0.8791], ["N", "2i", 0.0938, 0.3669, 0.4715], ["N", "2i", 0.1203, 0.976, 0.6605], ["N", "2i", 0.1896, 0.1775, 0.2605], ["N", "2i", 0.2154, 0.4271, 0.578], ["N", "2i", 0.2811, 0.6766, 0.9076], ["N", "2i", 0.2895, 0.2291, 0.5476], ["N", "2i", 0.3135, 0.6967, 0.0878], ["N", "2i", 0.3914, 0.1353, 0.9679]], "relaxed_in": "r²SCAN+rVV10", "starting_structure": "a measured one from the Crystallography Open Database"}, "values": {"electron_mass_mₑ": 33, "electron_masses_by_direction_mₑ": {"along a": 12, "at 4° from c": "over 50", "normal to the ac plane": "over 50"}, "electron_density_of_states_mass_mₑ": 16, "effective_density_of_conduction_states_at_300_K_per_cm3": 1.5e+21, "conduction_bottom_at": "zone-boundary point k = (0, 0, 0.5)", "distance_to_the_next_conduction_band_eV": 0.03, "hole_mass_mₑ": 22, "hole_masses_by_direction_mₑ": {"at 2° from a": 9.1, "at 8° from b": "over 50", "at 4° from the normal to the ab plane": "over 50"}, "hole_density_of_states_mass_mₑ": 11, "effective_density_of_valence_states_at_300_K_per_cm3": 9.8e+20, "valence_top_at": "zone-boundary point k = (0, 0.5, 0)", "distance_to_the_next_valence_band_eV": 0.03}, "ground_state": {"method": "r²SCAN+rVV10", "program": "dft", "energy_above_hull_meV_per_atom": 368, "magnetic_order": "none"}, "notes_on_the_results": {"notes": ["The conduction band comes within 0.02 eV of its bottom at the zone-boundary point k = (0, 0.5, 0) too.", "Electrons, whose edge lies at the zone-boundary point k = (0, 0, 0.5): 11.9 mₑ along a, 160 at 4° from c and 3100 normal to the ac plane, with a harmonic mean of 33.2. Their band comes within 0.02 eV of that edge at the zone-boundary point k = (0, 0.5, 0), where the gap counts as direct. Their density-of-states mass, with all bands and valleys, is 15.6 mₑ. At the edge's own wavevector, the next band lies 0.04 eV higher. Among the states within 0.1 eV of the edge, that vertical distance falls to about 0.03 eV.", "Holes, whose edge lies at the zone-boundary point k = (0, 0.5, 0): 9.06 mₑ at 2° from a, 58 at 8° from b and 110 at 4° from the normal to the ab plane, with a harmonic mean of 21.9. Their density-of-states mass, with all bands and valleys, is 11.5 mₑ. At the edge's own wavevector, the next band lies 0.06 eV lower. Among the states within 0.1 eV of the edge, that vertical distance falls to about 0.03 eV.", "The remaining notes are on the crystal's structure and ground state.", "In our tests on crystals of molecules, so narrow a gap in r²SCAN+rVV10 was typically 25 to 40% narrower than HSE06's, which may itself be too narrow."], "on_the_method": {"known_error": "We have no test on crystals of molecules or on bands as narrow as its electrons' and holes', whose masses depend strongly on the functional, and whose real carriers often hop as small polarons."}}, "run_times": {"this_property": ["r²SCAN+rVV10 single point with band energies, 5 runs (54 atoms, 24 k-points): from 11 s (bands at 86 k-points) to 2.4 min (bands at 320 k-points) on 16 vCPUs, summing to 5.5 min.", "BoltzTraP2, band interpolation and Boltzmann transport (54 atoms, 4 bands, 124 irreducible k-points): 2 s on 4 vCPUs (Intel Xeon).", "Together these used 89 vCPU-minutes."]}}